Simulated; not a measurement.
{"formula": "CuAgAuZn2", "space_group": "Cmcm", "property": "electric field gradients and quadrupole couplings", "method": {"name": "r²SCAN", "program": "dft", "known_error": "These runs use's own PAW data, which differ from the ground state's."}, "notes": ["The gradients are for atoms at rest. Vzz is the tensor's principal value of largest size. A coupling is the size of eQVzz/h, for the isotope's tabulated quadrupole moment Q (Stone, IAEA, INDC(NDS)-0833, 2021). A site's number counts its element's sites in the structure's order.", "Spin–orbit coupling is left out, which can move the gradients at and beside Au. In our tests it moved some heavy elements' by next to nothing, and Bi's in Bi₂Se₃ by over half."], "caution": "Some of these results are doubtful; see the notes after them.", "values": {"sites": {"Cu": {"Vzz_1e21_V_per_m2": 1.99, "asymmetry": 0.19, "isotope": "63Cu", "quadrupole_coupling_size_MHz": 10.6, "highest_NQR_line_MHz": 5.33}, "Ag": {"Vzz_1e21_V_per_m2": -3.3, "asymmetry": 0.24}, "Au": {"Vzz_1e21_V_per_m2": -4.96, "asymmetry": 0.79, "Vzz_axis": "along a", "isotope": "197Au", "quadrupole_coupling_size_MHz": 65.6, "highest_NQR_line_MHz": 36.0}, "Zn1": {"Vzz_1e21_V_per_m2": -0.77, "asymmetry": 0.45, "isotope": "67Zn", "quadrupole_coupling_size_MHz": 2.27, "highest_NQR_line_MHz": 0.658}, "Zn2": {"Vzz_1e21_V_per_m2": -2.03, "asymmetry": 0.32, "isotope": "67Zn", "quadrupole_coupling_size_MHz": 5.98, "highest_NQR_line_MHz": 1.76}}}, "structure": {"cell": {"a": 3.955, "b": 19.742, "c": 3.782}, "sites": [["Cu", "4c", 0, 0.1534, 0.25], ["Ag", "4c", 0, 0.9481, 0.25], ["Au", "4c", 0, 0.3431, 0.25], ["Zn", "4c", 0, 0.555, 0.25], ["Zn", "4c", 0, 0.7524, 0.25]], "relaxed_in": "r²SCAN", "starting_structure": "a calculated one from the Alexandria database"}, "ground_state": {"method": "r²SCAN", "program": "dft", "energy_above_hull_meV_per_atom": 36, "magnetic_order": "none"}, "notes_on_the_results": {"notes": ["By Löwdin's projections in the DFT code, Au's d orbitals hold 9.76 electrons, and dxy + dx²−y² − (dxz + dyz)/2 − dz² is 0.00, with z along the axis of Vzz. These counts move charge from anions to cations, so they compare only between sites with like neighbours, and to about 0.03 electron. A positive imbalance makes Vzz more positive, but uneven p orbitals, which aren't counted, often outweigh it.", "The gradient at Au is less sure than the known error says. Those of linear gold(I) were 11 to 38% too small, and those of square-planar gold(III) up to 1.9 mm/s off, most of all where the measured one is near zero.", "At Cu, Ag, Zn1 and Zn2, a coarser mesh of k-points may change the gradient by up to a quarter, or by 0.04 × 10²¹ V/m² where it is small."]}, "run_times": {"this_property": ["r²SCAN single point with electric field gradients (10 atoms, 2,700 k-points): 94 s on 4 vCPUs (Intel Xeon).", "r²SCAN single point with electric field gradients on a coarser k-mesh as a check (10 atoms, 1,280 k-points): 99 s on 4 vCPUs (Intel Xeon).", "r²SCAN single point (10 atoms, 640 k-points): 59 s on 4 vCPUs (AMD EPYC).", "Together these used 17 vCPU-minutes."]}}